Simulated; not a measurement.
{"formula": "MgGeN2", "space_group": "Pna2_1", "property": "vacancy", "of": {"defect": "N vacancy", "site": ["N", "4a", 0.1006, 0.1439, 0.406], "charge": 0}, "method": {"name": "r²SCAN supercell, relaxed in a fixed cell", "program": "dft", "known_error": "In 25 pure metals the vacancy's energy was 0.3 eV from the measured one on average and up to 1.1 eV off, and five vacancies other than O's in compounds with a gap were 0.2 to 1.1 eV too low; no alloy or metallic compound was checked, and of magnetic compounds only two oxides, whose O vacancies were 0.3 and 0.9 eV too high."}, "notes": ["It is in a supercell of 64 atoms that repeats every 10.0 Å.", "In the compound the chemical potential of N is at most its element's, and wherever it is lower, the vacancy costs less by as much.", "Only the neutral defect was calculated, though in a crystal with a gap a charged one may cost less.", "An element's sites are numbered in the order in which the structure lists them.", "The remaining notes are on the crystal's structure and ground state.", "The gap in r²SCAN is typically 20 to 30% too narrow, by our tests."], "values": {"formation_energy_with_its_atom_put_in_its_element_eV": 3.5, "the_same_with_no_atom_moved_eV": 3.79, "element_as": "N₂ molecules", "change_of_net_moment_muB": 1.0}, "structure": {"cell": {"a": 5.498, "b": 6.606, "c": 5.171}, "sites": [["Mg", "4a", 0.0849, 0.1234, 0], ["Ge", "4a", 0.0736, 0.6258, 0.0078], ["N", "4a", 0.0598, 0.6066, 0.3673], ["N", "4a", 0.1006, 0.1439, 0.406]], "relaxed_in": "r²SCAN", "starting_structure": "a calculated one from the Materials Project"}, "ground_state": {"method": "r²SCAN", "program": "dft", "energy_above_hull_meV_per_atom": 0, "magnetic_order": "none"}, "notes_on_the_results": {"notes": ["Of the sites that DFT relaxed, the cheapest is N2.", "Relaxing moves the nearest atoms: 2 Ge by 0.05 Å inwards on average; 2 Mg by 0.04 Å outwards on average.", "The crystal's gap in r²SCAN is 3.35 eV, and the vacancy leaves 1.0 electrons in it, about 0.4 eV above the valence band, and 1.0 electrons in it, about 2.0 eV above the valence band, and 1.0 empty states in it, about 2.9 eV above the valence band. Further filled levels lie up to about 0.2 eV above the valence band.", "A learned potential (PET-OMat) gave DFT its first guesses, and found no other low minimum by pushing the atoms around this vacancy. Also relaxed: N1, 0.01 eV higher (its largest move is N's 0.11 Å and its highest filled level lies about 2.1 eV above the valence band).", "The remaining notes are on the crystal's structure and ground state.", "An estimate puts this formula's other structure higher. It rests on a stored DFT result in the DFT code's r²SCAN+rVV10, shifted by a fit to the scale of the DFT code's r²SCAN. Only the shift depends on a structure that a learned potential relaxed."]}, "run_times": {"this_property": ["The learned potential PET-OMat, relaxations of a supercell with a vacancy (63 atoms, 2 defect positions): 32 s on 16 vCPUs (Intel Xeon).", "r²SCAN relaxation in a fixed cell, 5 runs (2×2×2 k-mesh): from 1.8 min (64 atoms, 4 steps) to 2.2 min (63 atoms, spin-polarised, 3 steps) on 16 vCPUs (AMD EPYC), summing to 9.9 min.", "r²SCAN single point, 8 runs (63 atoms, spin-polarised): from 38 s (2×2×2 k-mesh) to 2.5 min (3×3×3 k-mesh) on 16 vCPUs (AMD EPYC), summing to 11 min.", "r²SCAN single point, 2 runs (16 atoms): 4 s (32 k-points) and 9 s (108 k-points) on 4 vCPUs (AMD EPYC).", "Together these used 5.8 vCPU-hours.", "Its runs, timed or not, include those on the perfect crystal, but not any shared ones behind its element's energy."]}}